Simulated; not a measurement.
{"formula": "Sn2GeS4", "space_group": "P2_1/c", "property": "electric field gradients and quadrupole couplings", "method": {"name": "r²SCAN+rVV10", "program": "dft", "known_error": "In our tests on 74 crystals, 83 quadrupole couplings of various elements lay typically 10% from the measured ones, and within 25% four times in five, though small ones can be far off."}, "notes": ["The gradients are for atoms at rest. Vzz is the tensor's principal value of largest size. A coupling is the size of eQVzz/h, for the isotope's tabulated quadrupole moment Q (Stone, IAEA, INDC(NDS)-0833, 2021). A site's number counts its element's sites in the structure's order.", "Spin–orbit coupling is left out, which can move the gradients at and beside Sn. In our tests it moved some heavy elements' by next to nothing, and Bi's in Bi₂Se₃ by over half.", "The remaining notes are on the crystal's structure and ground state.", "The gap in r²SCAN+rVV10 is typically 20 to 30% too narrow, by our tests."], "caution": "Some of these results are doubtful; see the notes after them.", "structure": {"cell": {"a": 8.318, "b": 8.289, "c": 11.456, "beta": 117.79}, "sites": [["Sn", "4e", -0.0096, 0.2375, 0.1014], ["Sn", "4e", 0.4488, 0.6538, 0.6984], ["Ge", "4e", 0.2966, 0.216, 0.477], ["S", "4e", 0.0544, 0.1288, 0.9095], ["S", "4e", 0.248, 0.0331, 0.6008], ["S", "4e", 0.3046, 0.1191, 0.298], ["S", "4e", 0.4406, 0.6756, 0.3909]], "relaxed_in": "r²SCAN+rVV10", "starting_structure": "a guess, made by putting other elements into another crystal's structure, and relaxing or resizing it with learned potentials"}, "values": {"sites": {"Sn1": {"Vzz_1e21_V_per_m2": -12.3, "asymmetry": 0.73}, "Sn2": {"Vzz_1e21_V_per_m2": -14.7, "asymmetry": 0.44}, "Ge": {"Vzz_1e21_V_per_m2": -3.84, "asymmetry": 0.28, "isotope": "73Ge", "quadrupole_coupling_size_MHz": 18.2, "highest_NQR_line_MHz": 3.01}, "S1": {"Vzz_1e21_V_per_m2": 10.8, "asymmetry": 0.92, "Vzz_axis": "towards a neighbouring Ge", "isotope": "33S", "quadrupole_coupling_size_MHz": 18.1, "highest_NQR_line_MHz": 10.3}, "S2": {"Vzz_1e21_V_per_m2": 9.03, "asymmetry": 0.47, "Vzz_axis": "towards a neighbouring Ge", "isotope": "33S", "quadrupole_coupling_size_MHz": 15.1, "highest_NQR_line_MHz": 7.85}, "S3": {"Vzz_1e21_V_per_m2": 10.4, "asymmetry": 0.28, "Vzz_axis": "towards a neighbouring Ge", "isotope": "33S", "quadrupole_coupling_size_MHz": 17.5, "highest_NQR_line_MHz": 8.84}, "S4": {"Vzz_1e21_V_per_m2": 12.2, "asymmetry": 0.77, "Vzz_axis": "towards a neighbouring Ge", "isotope": "33S", "quadrupole_coupling_size_MHz": 20.5, "highest_NQR_line_MHz": 11.2}}}, "ground_state": {"method": "r²SCAN+rVV10", "program": "dft", "energy_above_hull_meV_per_atom": 22, "magnetic_order": "none"}, "notes_on_the_results": {"notes": ["By Löwdin's projections, S1's p orbital along the axis of Vzz holds 1.32 electrons, and the two across it 1.64 each on average; S3's p orbital along the axis of Vzz holds 1.34 electrons, and the two across it 1.61 each on average; S4's p orbital along the axis of Vzz holds 1.31 electrons, and the two across it 1.64 each on average. These counts move charge from anions to cations, so they compare only between sites with like neighbours, and to about 0.03 electron. In our tests such counts followed large changes of a gradient, but not always those of about 10%.", "Where the asymmetry is near 1, Vzz's sign and axis say little."]}, "run_times": {"this_property": ["r²SCAN+rVV10 single point with electric field gradients (28 atoms, 60 k-points): 19 s on 16 vCPUs (AMD EPYC).", "r²SCAN+rVV10 single point (28 atoms, 60 k-points): 29 s on 16 vCPUs (AMD EPYC).", "Together these used 13 vCPU-minutes."]}}